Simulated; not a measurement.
{"material": "amorphous SiO₂/largely crystalline HfO₂ with an oxide layer of 50% Ce and 50% W", "family": "dipole layers between amorphous silica and largely crystalline hafnia", "design": {"dopant": "Ce", "codopant": "W", "share": 50}, "added_cations_1e14_per_cm2": {"Ce": 3.63, "W": 3.63}, "method": "Learned potentials made this structure. NEP89 quenched the two films, and PET-MAD relaxed them, and then, with every mass set to 25 u, melted the middle of the stack at 5000 K, held it at 3200 K for 4.5 ps, cooled it to 1400 K in 9 ps and then to 100 K, and relaxed it. r²SCAN at 500 eV (PAW, Γ point, dipole correction) then relaxed it for up to 12 steps, towards 0.12 eV/Å. Atoms tagged 0 stayed where the potentials put them, and those tagged 2 moved as one body. The undoped stacks' and crystalline oxides' values were calculated beforehand in the DFT code, with the same PAW files. A threshold shift is the vacuum step of a blank, which is the same stack with a layer of HfO₂, less this stack's.", "check_against_measurements": "This method missed its check: for six elements, differences between mean shifts were 0.32 V off, where 0.25 was allowed and predicting no change gives 0.44. That supports a large change's direction, and not its size. The other quantities are unchecked. No measured shift was compared for Ce. No measured shift was compared for W.", "limits": "There is no silicon channel, gate metal or fixed charge, and the layer was put at the interface by hand. The potentials have no explicit long-range electrostatics. PET-MAD's energies favour large dipoles more than r²SCAN's do, so it probably exaggerates differences between layers. The slab's free faces can set its gap. The melt's height is fixed by an assumed volume for each oxide, which the added thickness mostly repeats.", "note": "This is one small glass. Its step scatters from glass to glass by 0.6 to 1.2 V, depending on the layer, so only the mean of many is a prediction. A state's shares are as the DFT code divides it among the atoms, and another division would give other shares.", "zero_of_the_shifts": "The blank only adds HfO₂ to HfO₂, which should shift nothing, yet its vacuum step lies 0.26 ± 0.05 V from that of the stack with no layer, for an unknown cause. So the zero of these shifts is unsure by about that much, and those from the blank were mostly more negative than the measured ones.", "threshold_shift_of_all_cells_V": {"mean": -0.465, "standard_error": 0.059, "cells": 124, "mean_from_the_stack_with_no_layer": -0.196}, "r2SCAN": {"vacuum_step_hafnia_less_silica_eV": -0.305, "slab_gap_eV": 1.456, "highest_filled_state_shares": {"Si": 0.0, "O": 0.93, "Hf": 0.02, "W": 0.01, "Ce": 0.04}, "lowest_empty_state_shares": {"Si": 0.0, "O": 0.03, "Hf": 0.0, "W": 0.0, "Ce": 0.97}, "threshold_shift_V": -1.296, "largest_force_left_eV_per_angstrom": 0.093, "dopants": {"Ce": {"effective_coordination_number": 4.88, "oxygen_bond_angstrom": 2.189, "share_of_its_oxygens_on_Si": 0.1, "share_of_its_oxygens_on_Hf": 0.57}, "W": {"effective_coordination_number": 4.57, "oxygen_bond_angstrom": 1.831, "share_of_its_oxygens_on_Si": 0.0, "share_of_its_oxygens_on_Hf": 0.6}}, "Si_O_Si_bridges": 46, "oxygens_on_one_Si": 4, "O_O_bonds": 0}, "structure_from_the_learned_potentials": {"cell_angstrom": [10.5, 10.5, 30.0], "elements": "Si Si Si Si O Si O O O O O O O O Si O Si O O O O Si Si O Si O Si Si O Si O Si O O Si O O Si Si O Si O O O Si O Si O O O O O O O O Si O O O Si O O O O O O Si O O O Si O O O O Hf Hf Hf O O Hf O Hf O Hf O O Hf O O Hf Hf O O Hf Hf O O Hf Hf O O O O Hf O O Hf O Hf O O Hf O O O O O O O Hf O O O O Hf Hf O O O O O Hf Hf O O O O O O O O Hf Hf W O O O O O O O O O W W O O O Ce O O O O O O Ce O Ce O Ce W", "tags": "1011010101001010100110011001000000101001000111001101111100101101010111101222222221111221111221211111112211122121212122121112112122111222121222221111111111111111111111111111", "positions_angstrom": [[5.34, 9.745, 12.668], [0.029, 0.477, 6.2], [4.275, 1.16, 10.851], [1.413, 0.994, 9.839], [0.359, 4.674, 5.56], [9.371, 2.421, 11.012], [9.82, 3.483, 7.582], [8.343, 1.242, 11.534], [0.684, 6.24, 7.77], [6.746, 9.569, 11.813], [0.181, 1.954, 5.548], [3.672, 9.9, 7.852], [10.154, 7.551, 10.108], [10.15, 7.222, 5.571], [4.399, 3.903, 9.488], [7.643, 7.976, 5.649], [10.305, 6.219, 9.162], [6.54, 6.491, 7.447], [8.519, 3.264, 5.28], [4.914, 0.007, 9.91], [1.331, 8.339, 12.072], [5.299, 6.483, 8.459], [2.772, 0.63, 7.25], [7.122, 1.857, 14.259], [8.179, 10.111, 11.28], [7.267, 3.893, 7.502], [9.726, 9.904, 8.72], [1.993, 5.106, 11.023], [4.418, 3.445, 7.951], [9.18, 8.419, 6.076], [9.658, 9.838, 5.4], [4.358, 3.107, 6.38], [4.987, 6.878, 5.368], [2.139, 1.494, 8.478], [0.467, 3.68, 13.37], [1.559, 10.446, 6.408], [10.223, 6.993, 15.483], [0.732, 6.16, 6.14], [6.57, 6.749, 5.859], [5.245, 7.984, 9.084], [3.713, 6.039, 6.031], [9.44, 8.628, 7.695], [3.912, 6.239, 7.635], [4.941, 2.626, 10.421], [4.213, 9.224, 9.2], [2.885, 6.439, 11.293], [8.556, 4.02, 8.457], [9.779, 0.637, 7.644], [4.882, 0.816, 12.312], [9.657, 6.786, 12.664], [2.232, 6.563, 5.638], [0.266, 1.991, 10.351], [5.349, 5.25, 9.562], [9.396, 9.307, 11.953], [8.472, 3.236, 9.898], [10.262, 7.94, 11.743], [7.074, 5.351, 5.209], [8.817, 5.601, 8.78], [1.42, 2.583, 14.046], [9.993, 3.36, 5.971], [0.64, 5.23, 10.14], [2.655, 1.032, 10.896], [3.708, 4.437, 5.683], [0.626, 10.086, 9.554], [3.584, 1.677, 6.292], [4.838, 9.357, 17.454], [7.146, 3.866, 5.877], [2.949, 4.152, 10.115], [2.92, 8.699, 9.999], [8.416, 9.991, 9.667], [2.816, 8.051, 11.486], [5.812, 2.971, 5.647], [0.71, 2.502, 20.083], [0.786, 6.598, 24.738], [7.79, 6.597, 24.731], [4.289, 10.478, 23.261], [6.038, 2.643, 24.361], [7.789, 10.48, 23.262], [6.038, 4.114, 22.969], [9.541, 6.642, 22.776], [9.538, 2.643, 24.368], [2.541, 10.185, 19.351], [4.257, 4.026, 19.378], [7.954, 2.863, 20.513], [2.566, 6.602, 20.53], [6.04, 6.641, 22.776], [9.539, 4.114, 22.977], [8.678, 5.993, 14.278], [4.11, 4.44, 17.265], [5.954, 2.966, 19.043], [7.722, 9.7, 19.102], [7.789, 5.228, 23.258], [7.785, 3.791, 24.789], [0.808, 5.534, 21.186], [0.789, 5.23, 23.264], [4.417, 9.284, 19.419], [4.314, 0.166, 21.133], [9.185, 8.557, 19.993], [0.528, 9.588, 19.272], [2.634, 1.309, 20.639], [1.543, 4.509, 12.437], [2.829, 2.457, 18.818], [2.535, 1.394, 22.779], [2.538, 9.366, 22.977], [9.443, 1.586, 20.734], [0.728, 0.22, 21.134], [4.221, 2.65, 20.906], [0.787, 10.481, 23.264], [6.04, 1.391, 22.778], [5.907, 6.68, 20.687], [2.535, 6.645, 22.78], [1.058, 7.868, 20.166], [4.289, 5.229, 23.26], [5.566, 9.675, 14.228], [4.29, 6.595, 24.734], [7.768, 0.289, 21.131], [9.538, 9.365, 22.972], [4.289, 3.788, 24.787], [4.299, 5.328, 21.099], [6.039, 9.363, 22.972], [6.08, 1.681, 20.642], [9.373, 0.454, 19.083], [7.832, 5.821, 20.955], [0.788, 1.348, 24.739], [4.737, 1.845, 15.945], [9.745, 6.67, 20.512], [2.538, 2.642, 24.364], [9.585, 9.852, 15.156], [7.787, 9.039, 24.789], [0.785, 9.04, 24.79], [6.368, 8.325, 19.724], [8.438, 5.285, 16.309], [10.345, 5.139, 16.779], [2.537, 7.893, 24.365], [4.289, 9.038, 24.788], [0.789, 3.791, 24.791], [1.432, 3.612, 16.74], [7.789, 1.348, 24.738], [9.6, 5.81, 18.695], [4.288, 1.346, 24.733], [2.539, 4.115, 22.975], [9.538, 1.394, 22.782], [6.039, 7.891, 24.361], [9.538, 7.892, 24.362], [9.389, 8.474, 16.156], [10.243, 4.56, 14.539], [0.902, 0.906, 17.642], [9.823, 3.353, 17.997], [4.399, 7.042, 16.176], [5.855, 5.516, 19.04], [4.121, 8.693, 12.254], [7.966, 8.503, 17.426], [5.982, 0.297, 19.238], [7.316, 4.928, 13.279], [3.238, 6.096, 17.193], [1.027, 2.539, 18.171], [7.824, 7.703, 14.986], [3.474, 7.405, 18.592], [4.71, 3.563, 13.378], [7.687, 4.352, 18.646], [7.211, 3.058, 16.801], [2.584, 5.18, 19.083], [2.871, 5.326, 15.277], [1.468, 6.367, 17.071], [9.712, 3.247, 12.356], [0.108, 8.784, 17.485], [3.198, 3.419, 15.07], [7.102, 0.232, 16.727], [5.976, 8.568, 16.034], [4.166, 7.885, 20.923], [6.469, 3.216, 12.628], [6.511, 1.71, 15.944]]}, "structure_after_r2SCAN": {"cell_angstrom": [10.5, 10.5, 30.0], "elements": "Si Si Si Si O Si O O O O O O O O Si O Si O O O O Si Si O Si O Si Si O Si O Si O O Si O O Si Si O Si O O O Si O Si O O O O O O O O Si O O O Si O O O O O O Si O O O Si O O O O Hf Hf Hf O O Hf O Hf O Hf O O Hf O O Hf Hf O O Hf Hf O O Hf Hf O O O O Hf O O Hf O Hf O O Hf O O O O O O O Hf O O O O Hf Hf O O O O O Hf Hf O O O O O O O O Hf Hf W O O O O O O O O O W W O O O Ce O O O O O O Ce O Ce O Ce W", "tags": "1011010101001010100110011001000000101001000111001101111100101101010111101222222221111221111221211111112211122121212122121112112122111222121222221111111111111111111111111111", "positions_angstrom": [[5.349, 9.783, 12.659], [0.029, 0.477, 6.2], [4.265, 1.176, 10.858], [1.41, 1.003, 9.837], [0.359, 4.674, 5.56], [9.401, 2.437, 11.004], [9.82, 3.483, 7.582], [8.399, 1.246, 11.493], [0.684, 6.24, 7.77], [6.732, 9.622, 11.761], [0.181, 1.954, 5.548], [3.672, 9.9, 7.852], [10.16, 7.576, 10.081], [10.15, 7.222, 5.571], [4.389, 3.914, 9.476], [7.643, 7.976, 5.649], [10.303, 6.23, 9.161], [6.54, 6.491, 7.447], [8.519, 3.264, 5.28], [4.904, 0.038, 9.9], [1.336, 8.378, 12.05], [5.299, 6.483, 8.459], [2.772, 0.63, 7.25], [7.125, 1.914, 13.896], [8.182, 10.126, 11.26], [7.267, 3.893, 7.502], [9.726, 9.904, 8.72], [2.008, 5.15, 11.001], [4.418, 3.445, 7.951], [9.18, 8.419, 6.076], [9.658, 9.838, 5.4], [4.358, 3.107, 6.38], [4.987, 6.878, 5.368], [2.139, 1.494, 8.478], [0.544, 3.678, 13.335], [1.559, 10.446, 6.408], [10.43, 6.958, 15.43], [0.732, 6.16, 6.14], [6.57, 6.749, 5.859], [5.24, 7.986, 9.082], [3.713, 6.039, 6.031], [9.44, 8.628, 7.695], [3.912, 6.239, 7.635], [4.919, 2.641, 10.405], [4.218, 9.24, 9.204], [2.904, 6.48, 11.262], [8.556, 4.02, 8.457], [9.779, 0.637, 7.644], [4.852, 0.842, 12.319], [9.73, 6.762, 12.625], [2.232, 6.563, 5.638], [0.275, 2.036, 10.293], [5.365, 5.245, 9.559], [9.375, 9.291, 11.935], [8.465, 3.265, 9.915], [10.277, 7.953, 11.722], [7.074, 5.351, 5.209], [8.817, 5.601, 8.78], [1.511, 2.579, 13.973], [9.993, 3.36, 5.971], [0.64, 5.253, 10.142], [2.644, 1.049, 10.899], [3.708, 4.437, 5.683], [0.617, 10.098, 9.562], [3.584, 1.677, 6.292], [4.887, 9.354, 17.312], [7.146, 3.866, 5.877], [2.941, 4.195, 10.074], [2.914, 8.732, 9.988], [8.406, 9.992, 9.645], [2.821, 8.09, 11.478], [5.812, 2.971, 5.647], [0.94, 2.332, 19.925], [1.072, 6.403, 24.607], [8.075, 6.403, 24.6], [4.575, 10.284, 23.129], [6.324, 2.449, 24.23], [8.074, 10.286, 23.131], [6.324, 3.919, 22.837], [9.826, 6.448, 22.644], [9.823, 2.448, 24.236], [2.769, 10.046, 19.216], [4.535, 3.813, 19.195], [8.208, 2.64, 20.322], [2.876, 6.437, 20.437], [6.326, 6.447, 22.644], [9.825, 3.92, 22.846], [8.803, 6.007, 14.295], [4.296, 4.288, 17.07], [6.204, 2.731, 18.835], [8.029, 9.46, 19.18], [8.075, 5.034, 23.127], [8.07, 3.596, 24.657], [1.117, 5.3, 21.05], [1.075, 5.036, 23.132], [4.67, 9.111, 19.312], [4.566, -0.009, 20.984], [9.453, 8.3, 19.98], [0.822, 9.356, 19.234], [2.887, 1.156, 20.489], [1.598, 4.541, 12.416], [3.047, 2.32, 18.67], [2.821, 1.2, 22.647], [2.823, 9.172, 22.846], [9.721, 1.413, 20.608], [1.008, 0.05, 21.016], [4.5, 2.466, 20.739], [1.072, 10.286, 23.133], [6.326, 1.196, 22.647], [6.181, 6.462, 20.542], [2.82, 6.45, 22.649], [1.315, 7.652, 20.12], [4.574, 5.035, 23.128], [5.637, 9.668, 14.197], [4.576, 6.401, 24.602], [8.054, 0.092, 21.025], [9.823, 9.171, 22.841], [4.575, 3.594, 24.655], [4.586, 5.125, 20.956], [6.325, 9.168, 22.84], [6.353, 1.499, 20.488], [9.692, 0.22, 19.001], [8.094, 5.614, 20.849], [1.074, 1.154, 24.608], [4.749, 1.804, 15.648], [10.024, 6.417, 20.445], [2.824, 2.448, 24.233], [9.932, 9.849, 14.997], [8.073, 8.845, 24.657], [1.071, 8.846, 24.658], [6.592, 8.043, 19.421], [8.605, 5.276, 16.305], [10.604, 5.183, 16.713], [2.823, 7.699, 24.234], [4.575, 8.843, 24.656], [1.074, 3.596, 24.66], [1.654, 3.681, 16.685], [8.074, 1.153, 24.606], [9.848, 5.644, 18.6], [4.573, 1.152, 24.602], [2.824, 3.921, 22.844], [9.824, 1.199, 22.65], [6.325, 7.697, 24.23], [9.823, 7.697, 24.23], [9.658, 8.531, 16.034], [10.36, 4.559, 14.513], [1.14, 0.922, 17.296], [10.004, 3.208, 17.826], [4.812, 6.856, 16.281], [6.108, 5.296, 18.889], [4.132, 8.732, 12.226], [8.246, 8.71, 17.292], [6.296, 0.067, 19.13], [7.37, 5.041, 13.283], [3.465, 5.984, 17.127], [1.233, 2.464, 18.008], [8.056, 7.755, 14.939], [3.7, 7.31, 18.56], [4.742, 3.728, 13.201], [7.92, 4.16, 18.379], [7.188, 3.099, 16.444], [2.908, 5.053, 18.931], [3.018, 5.429, 15.235], [1.691, 6.393, 17.112], [9.766, 3.266, 12.337], [0.38, 8.762, 17.365], [3.311, 3.463, 14.952], [7.177, 0.274, 16.337], [6.16, 8.579, 16.032], [4.489, 7.71, 20.853], [6.512, 3.423, 12.46], [6.53, 1.716, 15.597]]}, "run_times": ["melt and quench of 2 cells with the learned potential PET-MAD, 64 runs (172 atoms): 3,196 to 5,453 s each on 4 vCPUs (AMD EPYC).", "r²SCAN relaxation, 128 runs (172 atoms): 432 to 8,788 s each on 16 vCPUs (AMD EPYC, Intel Xeon).", "HSE06 single point, 4 runs (172 atoms): 599 to 1,943 s each on 16 vCPUs (AMD EPYC, Intel Xeon)."]}